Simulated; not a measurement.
{"formula": "(NH4)2C8O4F4", "space_group": "C2/m", "property": "band gap", "method": {"name": "HSE06, without phonons or spin–orbit coupling, but for the values that name the coupling", "program": "dft", "known_error": "In our tests on crystals of molecules or rare-gas atoms, HSE06's gap was 2 to 4.6 eV narrower than our G₀W₀'s and 3.8 narrower than one measured band gap, though 0.3 above one edge of absorption."}, "notes": ["HSE06's band edges were sought on its k-mesh, at points where the ground state's bands lie at or near their edges, and where its own levels pointed to a narrower gap. So a place that symmetry doesn't fix is usually taken from those bands, and is only rough.", "Coordinates of k are in the reciprocal axes of the conventional cell."], "values": {"band_gap_eV": 4.28, "gap_type": "indirect", "valence_top_at": "zone-boundary point k = (0, 1, 0)", "conduction_bottom_at": "zone-boundary point k = (0, 1, 0.5)", "least_direct_gap_eV": 4.47, "least_direct_gap_at": "near k = (0.43, 0.92, −0.5)", "band_gap_with_spin_orbit_eV": 4.28}, "structure": {"cell": {"a": 6.636, "b": 19.613, "c": 3.515, "beta": 92.63}, "sites": [["C", "4g", 0, 0.0726, 0], ["C", "4g", 0, 0.1495, 0], ["C", "8j", 0.1688, 0.0353, 0.1248], ["H", "8j", 0.0742, 0.2619, 0.6949], ["H", "8j", 0.1057, 0.3228, 0.3688], ["O", "8j", 0.1568, 0.1789, 0.8998], ["N", "4h", 0, 0.2939, 0.5], ["F", "8j", 0.1653, 0.433, 0.7374]], "relaxed_in": "r²SCAN+rVV10", "starting_structure": "a measured one from the Crystallography Open Database"}, "ground_state": {"method": "r²SCAN+rVV10", "program": "dft", "energy_above_hull_meV_per_atom": 203, "band_gap_eV": 3.34, "magnetic_order": "none"}, "notes_on_the_results": {"notes": ["Spin–orbit coupling doesn't change the gap in r²SCAN on this structure, and so is taken not to change HSE06's.", "The remaining notes are on the crystal's structure and ground state.", "Its volume ends 6% smaller than in the measured structure from which it began. The calculation leaves out thermal and zero-point expansion."]}, "run_times": {"this_property": ["HSE06 single point with band energies (26 atoms, 32 k-points, bands at 4 k-points): 20 s on 16 vCPUs (AMD EPYC).", "r²SCAN single point (26 atoms, 48 k-points): 9 s on 4 vCPUs (AMD EPYC).", "r²SCAN single point (26 atoms, 168 k-points): 9 s on 16 vCPUs (AMD EPYC).", "r²SCAN single point with band energies, 2 runs (26 atoms, 48 k-points): 6 s (bands at 44 k-points) and 9 s (bands at 118 k-points) on 16 vCPUs (AMD EPYC).", "r²SCAN+SOC single point with band energies (26 atoms, 48 k-points, with a search for the band edges over many further k-points): 9 s on 16 vCPUs (AMD EPYC).", "Together these used 15 vCPU-minutes.", "Of these, the runs added for a study of the band edges with spin–orbit coupling (methods run: r²SCAN, r²SCAN+SOC) used 9.4 vCPU-minutes.", "A calculation may also rest on runs that weren't added for it."]}}